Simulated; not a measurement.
{"formula": "CaHfTi2O7", "space_group": "P-1", "property": "point defect", "of": {"defect": "N on O's site", "site": ["O", "2i", 0.0666, 0.2226, 0.7858]}, "method": {"name": "DD-RSH-CAM supercell at one k-point, with the atoms held where r²SCAN left them after a search in PBEsol, and corrected for its size", "program": "VASP 6.6.1, with our DFT code for the band gap and the permittivities, and pydefect 0.10.1 for the correction", "known_error": "Four deep acceptors' levels were 0.4 to 1.2 eV deeper than measured."}, "notes": ["Charges from +3 to −1 were calculated, in a supercell of 132 atoms whose images lie 12.4 Å apart. There, at one mean-value k-point, away from Γ, VASP relaxed 18 defect structures with PBEsol, and then, with r²SCAN, the best at each charge that the defect held. A relaxation stops, often at its first step in the second functional, once it is predicted to gain under 4 meV more in the first or 8 meV in the second, and that gain is counted. One that runs out of steps may have up to 50 meV left. The size correction (after Kumagai and Oba) uses a static permittivity of 37 to 56 by axis. Of three sites it is on the one that is lowest at a charge of −1, by 0.34 and 0.47 eV in PBEsol. Its other charges were started only there, and on another site its levels may differ. Of the 14 sites that O has, only three were calculated.", "The remaining notes are on the crystal's structure and ground state.", "In a wide-gap oxide of Ti, V, Nb, Ta, Mo or W, the gap in r²SCAN is typically 0 to 15% below the measured edge of absorption, by our tests."], "caution": "Some of these results are doubtful; see the notes after them.", "structure": {"cell": {"a": 7.188, "b": 7.216, "c": 11.335, "alpha": 81.03, "beta": 80.87, "gamma": 60.64}, "sites": [["Ca", "2i", 0.0002, 0.2451, 0.0095], ["Ca", "2i", 0.2527, 0.4995, 0.4998], ["Hf", "2i", 0.2544, 0.9989, 0.4756], ["Hf", "2i", 0.4993, 0.7551, 0.9739], ["Ti", "2i", 0.0838, 0.4774, 0.2531], ["Ti", "2i", 0.1272, 0.8768, 0.2454], ["Ti", "2i", 0.3589, 0.6341, 0.7475], ["Ti", "2i", 0.374, 0.1287, 0.7515], ["O", "2i", 0.0381, 0.882, 0.4178], ["O", "2i", 0.0666, 0.2226, 0.7858], ["O", "2i", 0.0775, 0.838, 0.7825], ["O", "2i", 0.1111, 0.3256, 0.4015], ["O", "2i", 0.1655, 0.3927, 0.1032], ["O", "2i", 0.2111, 0.8764, 0.0706], ["O", "2i", 0.2444, 0.4458, 0.7219], ["O", "2i", 0.2991, 0.5553, 0.2784], ["O", "2i", 0.3397, 0.9248, 0.2933], ["O", "2i", 0.3774, 0.1166, 0.5823], ["O", "2i", 0.3798, 0.705, 0.5734], ["O", "2i", 0.3808, 0.1247, 0.9207], ["O", "2i", 0.3841, 0.5344, 0.9163], ["O", "2i", 0.4438, 0.8353, 0.792]], "relaxed_in": "r²SCAN", "starting_structure": "a guess, made by putting other elements into another crystal's structure, and relaxing or resizing it with learned potentials"}, "values": {"host_band_gap_eV": 5.85, "stable_charges": [3, 1, -1], "further_charges_may_be_stable": true, "transition_levels": [{"charges": "+3/+1", "above_valence_band_eV": 2.62, "below_conduction_band_eV": 3.24}, {"charges": "+1/-1", "above_valence_band_eV": 2.75, "below_conduction_band_eV": 3.11}]}, "ground_state": {"method": "r²SCAN", "program": "our DFT code", "energy_above_hull_meV_per_atom": 0, "magnetic_order": "none"}, "notes_on_the_results": {"notes": ["VASP then ran DD-RSH-CAM on five of the defect's structures and on the perfect cell, with the atoms held. Those are the states that were stable in r²SCAN or might become so, and the hybrid hasn't tested any other charge. The valence-band top is the perfect cell's highest level, moved by r²SCAN's step from its k-point to the true top, and the gap of 5.9 eV is DD-RSH-CAM's by our DFT code. These values leave out spin–orbit coupling, which hardly changes the ground state's gap. DD-RSH-CAM's share of exact exchange falls from 100% at short range to 20% at long range, which is the inverse of the crystal's electronic permittivity, and is half way between at 0.3 Å. Where a band edge is made of d levels whose shell isn't full, DD-RSH-CAM's gap can be far too wide: by 1 to 3 eV in the monoxides from MnO to NiO (Liu et al., 2020, J. Phys.: Condens. Matter 32, 015502). In our tests it is 0.7 eV too wide in TiO₂, whose shell is empty, and in LiCoO₂, whose cobalt has no moment, it is 6.5 eV where HSE06 gives 4.2.", "As the Fermi level rises through the gap, the defect's charge goes from +3 to +1, then −1. (+3/+1) lies 2.62 eV above the valence-band top and 3.24 eV below the conduction-band bottom. It takes more than one electron at once (negative U), and there the charge +2 lies 0.34 eV higher. (+1/−1) lies 2.75 eV above the valence-band top and 3.11 eV below the conduction-band bottom. It takes more than one electron at once (negative U), and there the charge 0 lies 0.66 eV higher.", "Counting from the valence-band top, the study from r²SCAN's energies, in HSE06's gap of 4.6 eV, has (+3/+1) at 1.85 eV; (+1/−1) at 1.95 eV. That puts (+3/+1) 2.79 eV and (+1/−1) 2.68 eV below HSE06's conduction-band bottom.", "At a charge of −1, it has 3 Ti at 1.89 Å, where O had 3 Ti at 1.90 to 1.96 Å. At a charge of +1, it has 1 O at 1.43 Å and 3 Ti at 1.98 to 2.02 Å, where O had 3 Ti at 1.90 to 1.96 Å, and lies 0.8 Å off the site, and one O atom has moved 0.8 Å towards the defect's site. At a charge of +3, it has 2 O at 1.41 Å, where O had 3 Ti at 1.90 to 1.96 Å (of which 3 Ti are now 2.12 to 2.44 Å away), and lies 1.5 Å off the site.", "No charge more positive than +3 was calculated, though it may reach one, so a level may be missing. Only the nearest neighbours are listed, so longer bonds may be left out."]}, "run_times": {"this_property": ["Our DFT code, r²SCAN DFPT permittivity and Born charges with their ground state (44 atoms, 24 k-points, further k-points of its own for the field's response): 93 s on 16 vCPUs (Intel Xeon).", "Our DFT code, RPA@r²SCAN dielectric matrix at one q-point with its ground state (44 atoms, 4 k-points, 2,102 empty bands, 100 eV screening cutoff): 5.9 min on 16 vCPUs (Intel Xeon).", "Our DFT code, DD-RSH-CAM single point (44 atoms, 12 k-points): 2.9 min on 16 vCPUs (AMD EPYC).", "Our DFT code, DD-RSH-CAM's screened stand-in single point with band energies (44 atoms, 12 k-points, bands at 5 k-points): 11 min on 16 vCPUs (Intel Xeon).", "Our DFT code, r²SCAN single point (44 atoms, 24 k-points): 7 s on 16 vCPUs (AMD EPYC).", "Our DFT code, HSE06 single point with band energies (44 atoms, 12 k-points, bands at 5 k-points): 4.2 min on 16 vCPUs (AMD EPYC).", "Our DFT code, r²SCAN single point with band energies (44 atoms, 48 k-points, bands at 4 k-points): 13 s on 16 vCPUs (AMD EPYC).", "Our DFT code, r²SCAN DFPT Γ-point phonons, permittivity and Born charges with their ground state (44 atoms, 24 k-points, further k-points of its own for the field's response): 12 min on 16 vCPUs (Intel Xeon).", "pydefect, finite-size charge corrections, 23 runs: 2 to 4 s each on 4 vCPUs, summing to 52 s.", "Its runs, timed or not, include those on the perfect crystal, and the semilocal search for the defect's structures."]}}